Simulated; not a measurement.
{"formula": "K2BiF5", "space_group": "Pnma", "property": "elastic stiffness", "method": {"name": "r²SCAN, from the stresses under strains of about 1% with the atoms relaxed, at 0 K", "program": "dft", "known_error": "In our tests of r²SCAN on semiconductors and insulators without moments, the bulk modulus was typically 6% from the measured one (167 crystals), and the shear modulus 4%, mostly too high (57)."}, "notes": ["The constants are the independent ones, in Voigt's notation, with x along a and y in the plane of a and b.", "The first three moduli are a polycrystal's, as Hill's means of Reuss's and Voigt's bounds, and they give the sound speeds and the Debye temperature. The hydrostatic bulk modulus is a single crystal's, in the limit of zero pressure. The minimum conductivity is Cahill's estimate of what vibrations alone would carry in the same solid fully disordered, at high temperature, and isn't the crystal's.", "An elastically stable crystal can still have unstable vibrations.", "The values leave out spin–orbit coupling.", "The remaining notes are on the crystal's structure and ground state.", "Without spin–orbit coupling, the gap in r²SCAN of a compound of Pb, Bi or Po can be far wider than the real one, as it is in PbTe and Bi₂Te₃.", "With spin–orbit coupling a gap in r²SCAN is usually too narrow, so it needn't be nearer the real one than the gap without."], "caution": "The crystal's structure or ground state is in some doubt; see the notes after the results.", "values": {"bulk_modulus_GPa": 30.0, "shear_modulus_GPa": 14.3, "young_modulus_GPa": 37.0, "poisson_ratio": 0.29, "elastically_stable": true, "elastic_constants_GPa": {"C11": 33.5, "C12": 17.3, "C13": 22.2, "C22": 68.0, "C23": 26.6, "C33": 50.3, "C44": 17.3, "C55": 10.9, "C66": 18.5}, "density_g_per_cm3": 4.56, "hydrostatic_bulk_modulus_GPa": 28.4, "bulk_modulus_bounds_GPa": [28.4, 31.6], "shear_modulus_bounds_GPa": [13.6, 15.1], "universal_anisotropy_index": 0.66, "bulk_over_shear_modulus": 2.09, "young_moduli_along_x_y_z_GPa": [23.1, 52.6, 31.7], "linear_compressibilities_along_x_y_z_per_TPa": [22.1, 6.46, 6.73], "longitudinal_sound_speed_km_per_s": 3.28, "transverse_sound_speed_km_per_s": 1.77, "mean_sound_speed_km_per_s": 1.98, "debye_temperature_K": 227, "minimum_lattice_thermal_conductivity_W_per_m_K": 0.57}, "structure": {"cell": {"a": 11.195, "b": 7.514, "c": 6.617}, "sites": [["K", "8d", 0.1689, 0.0022, 0.0078], ["Bi", "4c", 0.044, 0.25, 0.5682], ["F", "4c", 0.1713, 0.25, 0.3143], ["F", "4c", 0.2189, 0.25, 0.7256], ["F", "4c", 0.4933, 0.25, 0.5967], ["F", "8d", 0.0951, 0.5414, 0.6176]], "relaxed_in": "r²SCAN", "starting_structure": "a calculated one from the Materials Project"}, "ground_state": {"method": "r²SCAN", "program": "dft", "energy_above_hull_meV_per_atom": 0, "magnetic_order": "none"}, "notes_on_the_results": {"notes": ["The remaining notes are on the crystal's structure and ground state.", "Learned potentials relaxed some other structures of this formula and put them higher, and DFT didn't calculate them, so one may still be lower.", "The ground state's band edges weren't searched for again with spin–orbit coupling, so its gap with that may be too wide."]}, "run_times": {"this_property": ["r²SCAN relaxation in a fixed cell for the elastic constants, 7 runs (32 atoms, 36 k-points): from 10 s (1 step) to 32 s (5 steps) on 16 vCPUs, summing to 2.7 min."]}}